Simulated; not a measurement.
{"formula": "Cs3NpSe4", "space_group": "Cmmm", "property": "electric field gradients and quadrupole couplings", "method": {"name": "r²SCAN+rVV10", "program": "dft", "known_error": "In our tests on 74 crystals, none a known magnet or with a U, 83 quadrupole couplings lay typically 10% from the measured ones, but small ones can be far off, and in four salts with nearly degenerate d orbitals Fe's Mössbauer splittings were mostly 1.6 to 3 times too large."}, "notes": ["The gradients are for atoms at rest. Vzz is the tensor's principal value of largest size. A coupling is the size of eQVzz/h, for the isotope's tabulated quadrupole moment Q (Stone, IAEA, INDC(NDS)-0833, 2021). A site's number counts its element's sites in the structure's order.", "Spin–orbit coupling is left out, which can move the gradients at and beside Np. In our tests it moved some heavy elements' by next to nothing, and Bi's in Bi₂Se₃ by over half.", "The gradients are those of the magnetic state, whose order, uneven filling of the orbitals or slight distortion can give a site a gradient or an asymmetry that the structure's symmetry forbids. Where it makes a site's atoms differ, the largest is given. An NQR line leaves out the hyperfine field of that order, which would split it.", "The remaining notes are on the crystal's structure and ground state.", "A partly filled 5f shell has several states in r²SCAN, and a calculation can end in one that is up to 0.1 eV per atom above the lowest, with another gap and another ranking of the magnetic orders.", "The ground state's moments on neptunium are the spins alone, without the orbital moments that spin–orbit coupling brings. The real moments on neptunium, and their order, may be quite different, or they may vanish.", "r²SCAN puts the filled 5f levels of neptunium too high and the empty ones too low, so the real gap may be much wider than r²SCAN's.", "r²SCAN+rVV10 can choose the wrong magnetic order, or give one to a crystal that really has none."], "caution": "The crystal's structure or ground state is in some doubt; see the notes after the results.", "values": {"sites": {"Cs1": {"Vzz_1e21_V_per_m2": -11.0, "asymmetry": 0.33, "Vzz_axis": "along a", "isotope": "133Cs", "quadrupole_coupling_size_MHz": 0.915, "highest_NQR_line_MHz": 0.194}, "Cs2": {"Vzz_1e21_V_per_m2": -13.0, "asymmetry": 0.48, "isotope": "133Cs", "quadrupole_coupling_size_MHz": 1.08, "highest_NQR_line_MHz": 0.225}, "Np": {"Vzz_1e21_V_per_m2": null}, "Se1": {"Vzz_1e21_V_per_m2": -6.31, "asymmetry": 0.06}, "Se2": {"Vzz_1e21_V_per_m2": 6.02, "asymmetry": 0.12}}}, "structure": {"cell": {"a": 9.945, "b": 14.046, "c": 4.411}, "sites": [["Cs", "2a", 0, 0, 0], ["Cs", "4f", 0.25, 0.25, 0.5], ["Np", "2b", 0.5, 0, 0], ["Se", "4h", 0.3091, 0, 0.5], ["Se", "4i", 0, 0.3125, 0]], "relaxed_in": "r²SCAN+rVV10", "starting_structure": "a calculated one from the Alexandria database"}, "ground_state": {"method": "r²SCAN+rVV10", "program": "dft", "energy_above_hull_meV_per_atom": 99, "magnetic_order": "antiferromagnetic"}, "notes_on_the_results": {"notes": ["In 10²¹ V/m², Vzz comes out as +17.9 (asymmetry 0.50) at Np. That isn't given as a value, since the f shell may be partly filled, and this calculation can't be relied on for which of its orbitals are filled.", "The remaining notes are on the crystal's structure and ground state.", "The ground state's band edges weren't searched for again with spin–orbit coupling, so its gap with that may be too wide."]}, "run_times": {"this_property": ["r²SCAN+rVV10 single point with electric field gradients (32 atoms, 48 k-points, spin-polarised): 2.7 min on 16 vCPUs (Intel Xeon)."]}}